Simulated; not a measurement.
{"formula": "BaFeGe2", "space_group": "C2/m", "property": "electric field gradients and quadrupole couplings", "method": {"name": "r²SCAN", "program": "dft", "known_error": "In our tests on 74 crystals, none a known magnet or with a U, 83 quadrupole couplings lay typically 10% from the measured ones, but small ones can be far off, and in four salts with nearly degenerate d orbitals Fe's Mössbauer splittings were mostly 1.6 to 3 times too large."}, "notes": ["The gradients are for atoms at rest. Vzz is the tensor's principal value of largest size. A coupling is the size of eQVzz/h, for the isotope's tabulated quadrupole moment Q (Stone, IAEA, INDC(NDS)-0833, 2021). A site's number counts its element's sites in the structure's order.", "The gradients are those of the magnetic state, whose order, uneven filling of the orbitals or slight distortion can give a site a gradient or an asymmetry that the structure's symmetry forbids. Where it makes a site's atoms differ, the largest is given. An NQR line leaves out the hyperfine field of that order, which would split it.", "The remaining notes are on the crystal's structure and ground state.", "r²SCAN puts the magnetic metals Cr, Fe and Co too low in energy beside many of their compounds, so one that has been made can seem unstable, most of all where that element is among its competing phases.", "r²SCAN can give a metal moments that are too large, or that the real one lacks, and can choose the wrong order."], "caution": "Some of these results are doubtful; see the notes after them.", "structure": {"cell": {"a": 17.417, "b": 4.825, "c": 4.418, "beta": 90.43}, "sites": [["Ba", "4i", 0.1025, 0, 0.2448], ["Fe", "4i", 0.3119, 0, 0.2738], ["Ge", "4i", 0.2488, 0, 0.7695], ["Ge", "4i", 0.4564, 0, 0.2577]], "relaxed_in": "r²SCAN", "starting_structure": "a guess, made by putting other elements into a known structure and scaling its cell"}, "values": {"sites": {"Ba": {"Vzz_1e21_V_per_m2": -2.27, "asymmetry": 0.99, "isotope": "137Ba", "quadrupole_coupling_size_MHz": 13.0, "highest_NQR_line_MHz": 7.47}, "Fe": {"Vzz_1e21_V_per_m2": 3.74, "asymmetry": 0.73}, "Ge1": {"Vzz_1e21_V_per_m2": 9.57, "asymmetry": 0.55, "isotope": "73Ge", "quadrupole_coupling_size_MHz": 45.3, "highest_NQR_line_MHz": 7.37}, "Ge2": {"Vzz_1e21_V_per_m2": 10.5, "asymmetry": 0.8, "isotope": "73Ge", "quadrupole_coupling_size_MHz": 49.9, "highest_NQR_line_MHz": 7.88}}}, "ground_state": {"method": "r²SCAN", "program": "dft", "energy_above_hull_meV_per_atom": 190, "magnetic_order": "antiferromagnetic"}, "notes_on_the_results": {"notes": ["At Fe, Ge1 and Ge2, a coarser mesh of k-points may change the gradient by up to a quarter, or by 0.04 × 10²¹ V/m² where it is small.", "Where the asymmetry is near 1, Vzz's sign and axis say little.", "The remaining notes are on the crystal's structure and ground state.", "The crystal's relaxation began in space group Cmcm with 8 atoms in the primitive cell, and didn't keep that symmetry.", "Against the structure on which the magnetic orders were first compared, the lowest one's relaxation strains the crystal by up to 2.2% and shifts atoms by up to 0.12 Å."]}, "run_times": {"this_property": ["r²SCAN single point with electric field gradients, 2 runs (16 atoms, spin-polarised): 35 s (240 k-points) and 2.8 min (600 k-points) on 16 vCPUs."]}}